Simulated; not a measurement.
{"material": "amorphous Ge₄₁Te₅₉", "family": "selector and phase-change alloys", "design": {"base": "Te", "second": "Ge", "second_percent": 41, "third": null, "third_percent": 0, "fourth": null, "fourth_percent": 0}, "nominal_atomic_percent": {"Ge": 41.0, "Te": 59.0}, "method": "One cell of this glass, which learned potentials quenched from the melt and DFT then relaxed. One cell's values scatter about the glass's. The melts were cooled under a load, which was chosen to bring six trial glasses near their measured densities. So fast a quench leaves more disorder than a real glass has, and the composition may really crystallise or unmix. VASP then calculated the cells in r²SCAN+rVV10 at one k-point, without spin. A cell counts as relaxed if no force is over 0.15 eV/Å. A learned potential proposes how the ions follow a strain or a field, and directions in which it slides are pinned. That can leave one cell's modulus a fifth too high. The moduli are Voigt's averages, an upper bound. Neighbours are counted within 0.4 Å of the sum of their covalent radii but not across four-membered rings, and their means are over the atoms. The mean bond length averages each kind of bond's median. The formation energy is from the elements' crystals and molecules, whose runs had their own cutoff and k-meshes, with no correction. The electrons' responses are plain r²SCAN's. The spectrum is of independent electrons on a finer mesh, with the empty bands raised by HSE06's shift. Tauc's line is fitted where α is 100,000 to 400,000 per cm. The index is at 1550 nm, from that spectrum alone. The index leaves out the defects' absorption, below the Tauc gap or under 0.25 eV in r²SCAN. A nearly gapless cell's index can be a fifth from the others'.", "check_against_measurements": {"summary": "Against measurements on chalcogenide films and glasses, this method's mean error, and its root-mean-square error in a change, were: density 3% low and 4% (32 cases, and 1 with no value); Young's modulus 14% low and 20% (32 cases); index 7% high and 11% (18 cases); dielectric constant κ 4% high and 24% (8 cases, and 2 with no value); Tauc gap 22% low and 29% (27 cases). Over amorphous materials of all sorts, they were 1% high and 2% for 50 bond lengths, and 1% high and 13% for 53 coordination numbers. Between like materials the Tauc gap did no better than predicting no change. There were too few cases to judge dielectric constant κ. No formation energy or thermal conductivity was compared.", "properties": {"density": {"bar": "met", "least_change_taken_as_resolved": "10%"}, "Young's modulus": {"bar": "missed, with an error in a change of 20%, against a bar of 13% and 44% for predicting no change", "least_change_taken_as_resolved": "22%"}, "refractive index": {"bar": "missed, with an error in a change of 11%, against a bar of 3.5% and 22% for predicting no change", "least_change_taken_as_resolved": "13%"}, "mean bond length": {"bar": "missed, with an error in a change of 2.7% among films, against a bar of 2% and 22% for predicting no change", "least_change_taken_as_resolved": "4%"}, "mean coordination number": {"bar": "missed, with an error in a change of 13% (15% among films), against a bar of 10% and 69% for predicting no change", "least_change_taken_as_resolved": "17%"}}, "failed": {"Tauc gap, between like materials": "an error in a change of 29%, against a bar of 9% and 24% for predicting no change"}}, "atoms_in_the_cell": {"Ge": 41, "Te": 59}, "density_g_per_cm3": 5.333, "youngs_modulus_gpa": 24.022, "mean_coordination": 2.78, "mean_bond_length_angstrom": 2.655, "formation_energy_ev_per_atom": 0.051, "refractive_index": 4.411, "tauc_gap_ev": 0.381, "bulk_modulus_gpa": 20.683, "shear_modulus_gpa": 9.194, "hse06_gap_between_levels_at_gamma_ev": 0.561, "failures": ["It gave no response to a field. Its ε∞ was very uneven or far too large, as a level in the gap can make it, and is left out."], "structure_from_the_learned_potential": {"cubic_cell_side_angstrom": 14.841, "positions_angstrom": {"Ge": [[4.074, 7.124, 6.794], [4.224, 2.434, 9.731], [8.923, 4.178, 12.376], [7.594, 9.003, 6.906], [12.362, 2.81, 5.9], [12.381, 8.14, 10.939], [14.12, 1.077, 6.257], [12.238, 6.215, 12.587], [4.329, 0.313, 1.686], [2.064, 11.642, 2.363], [4.436, 9.245, 0.702], [13.501, 13.421, 11.58], [4.036, 2.601, 0.836], [8.195, 8.726, 13.869], [8.072, 0.564, 9.665], [0.849, 6.486, 9.568], [6.822, 5.859, 0.569], [0.014, 0.873, 8.64], [6.191, 0.878, 12.55], [5.837, 12.611, 8.033], [2.64, 14.44, 4.94], [7.899, 1.452, 0.846], [0.806, 10.784, 10.596], [2.348, 5.706, 1.414], [14.112, 6.0, 3.698], [9.551, 0.269, 6.342], [3.8, 9.185, 8.078], [7.261, 5.601, 5.272], [2.293, 3.67, 6.778], [10.394, 7.757, 1.639], [11.638, 7.018, 6.879], [5.266, 5.445, 8.122], [10.55, 14.785, 9.817], [14.71, 8.226, 0.725], [1.165, 8.095, 13.344], [11.903, 9.398, 2.98], [9.743, 4.404, 3.24], [10.823, 13.999, 13.807], [1.414, 13.691, 8.974], [10.968, 13.221, 2.852], [4.947, 10.479, 4.839]], "Te": [[2.804, 10.835, 6.303], [6.221, 14.145, 0.193], [5.082, 0.462, 4.161], [7.164, 11.524, 5.676], [10.788, 11.223, 4.475], [3.495, 14.579, 7.682], [9.93, 8.925, 10.39], [9.658, 6.659, 4.589], [4.21, 5.165, 10.454], [0.37, 4.104, 0.999], [14.79, 11.61, 8.269], [4.015, 4.3, 2.812], [1.469, 7.718, 2.808], [1.427, 3.025, 9.209], [7.6, 10.906, 12.68], [12.06, 3.2, 3.319], [10.743, 12.688, 11.51], [3.483, 6.684, 14.155], [2.466, 8.688, 10.362], [6.171, 3.138, 14.322], [7.199, 2.897, 10.441], [10.905, 4.723, 10.746], [7.085, 0.334, 7.22], [7.214, 6.55, 12.758], [6.669, 13.503, 10.703], [9.81, 12.354, 0.702], [9.409, 1.299, 13.4], [13.483, 4.767, 7.065], [4.793, 11.56, 2.499], [4.866, 3.336, 6.616], [7.28, 8.619, 1.454], [7.679, 3.151, 4.129], [6.102, 9.711, 9.147], [2.103, 12.941, 11.405], [13.733, 10.095, 12.237], [13.722, 10.513, 1.44], [3.542, 1.035, 11.977], [13.947, 13.516, 5.295], [0.082, 5.746, 12.098], [13.271, 8.297, 5.011], [13.329, 14.498, 14.11], [7.798, 5.833, 7.899], [2.011, 10.745, 14.626], [12.8, 6.392, 1.282], [10.868, 13.318, 7.672], [9.279, 0.159, 3.763], [2.064, 2.783, 13.978], [10.222, 2.597, 7.3], [5.372, 7.818, 4.628], [13.653, 8.158, 8.67], [4.835, 10.688, 13.318], [10.187, 9.625, 7.744], [1.266, 2.12, 4.87], [10.764, 8.806, 13.987], [13.004, 1.16, 10.446], [9.451, 4.967, 0.688], [1.732, 6.177, 6.236], [13.461, 14.11, 2.617], [1.893, 14.263, 1.61]]}}, "structure_relaxed_by_dft": {"cubic_cell_side_angstrom": 14.845, "positions_angstrom": {"Ge": [[4.054, 7.098, 6.924], [4.146, 2.225, 9.688], [9.042, 4.224, 12.21], [7.51, 9.002, 7.005], [12.345, 2.821, 5.853], [12.207, 8.233, 10.983], [14.064, 1.063, 6.216], [12.04, 6.165, 12.442], [4.466, 0.371, 1.743], [2.099, 11.655, 2.428], [4.377, 9.287, 0.695], [13.404, 13.202, 11.492], [4.098, 2.613, 0.803], [8.178, 8.71, 13.89], [8.2, 0.667, 9.61], [0.825, 6.459, 9.655], [6.845, 5.874, 0.613], [14.744, 0.826, 8.608], [6.448, 0.874, 12.615], [5.92, 12.697, 8.022], [2.562, 14.431, 4.802], [7.906, 1.702, 1.005], [0.718, 10.727, 10.607], [2.247, 5.673, 1.26], [14.175, 5.995, 3.689], [9.612, 0.303, 6.227], [3.768, 9.203, 8.173], [7.392, 5.709, 5.42], [2.257, 3.646, 6.79], [10.403, 7.771, 1.685], [11.765, 6.881, 6.966], [5.189, 5.349, 8.212], [10.64, 14.808, 9.751], [14.664, 8.287, 0.685], [1.055, 8.001, 13.239], [11.93, 9.379, 3.034], [9.724, 4.54, 3.192], [10.922, 14.035, 13.871], [1.308, 13.634, 8.915], [11.034, 13.21, 2.806], [5.007, 10.387, 4.813]], "Te": [[2.815, 10.711, 6.204], [6.429, 14.208, 0.333], [5.045, 0.514, 4.251], [7.236, 11.398, 5.635], [10.931, 11.306, 4.527], [3.412, 14.5, 7.688], [9.827, 9.165, 10.345], [9.644, 6.802, 4.592], [4.131, 4.992, 10.527], [0.339, 3.977, 0.91], [14.813, 11.451, 8.206], [3.965, 4.384, 2.707], [1.454, 7.678, 2.723], [1.408, 2.915, 9.274], [7.554, 10.897, 12.744], [11.963, 3.19, 3.275], [10.573, 12.798, 11.523], [3.339, 6.691, 13.988], [2.428, 8.671, 10.535], [6.215, 3.202, 14.214], [7.212, 2.92, 10.492], [10.779, 4.916, 10.355], [7.168, 0.394, 7.193], [7.158, 6.562, 12.777], [6.964, 13.443, 10.579], [9.859, 12.304, 0.677], [9.971, 1.599, 14.028], [13.612, 4.649, 7.086], [4.832, 11.515, 2.481], [4.843, 3.319, 6.593], [7.313, 8.611, 1.497], [7.492, 3.449, 3.978], [6.095, 9.768, 9.264], [1.882, 12.958, 11.415], [13.59, 10.229, 12.261], [13.744, 10.573, 1.52], [3.8, 0.877, 12.018], [13.98, 13.507, 5.227], [14.724, 5.658, 12.111], [13.327, 8.25, 5.052], [13.511, 14.139, 14.021], [7.75, 5.872, 8.037], [1.963, 10.756, 14.693], [12.813, 6.428, 1.313], [10.975, 13.378, 7.605], [9.242, 0.057, 3.672], [2.079, 2.626, 13.983], [10.155, 2.671, 7.187], [5.429, 7.614, 4.719], [13.611, 8.104, 8.771], [4.769, 10.965, 13.486], [10.12, 9.514, 7.613], [1.235, 2.141, 4.849], [10.746, 8.838, 14.05], [12.857, 1.287, 10.399], [9.482, 4.973, 0.636], [1.72, 6.17, 6.261], [13.51, 14.214, 2.594], [2.029, 14.29, 1.706]]}}, "run_times": ["melt and quench on a learned NEP in LAMMPS, and an anneal on PET-MAD-S 1.6, 6 runs (100 atoms): 1,029 to 1,489 s each on 4 vCPUs (AMD EPYC).", "r²SCAN+rVV10 relaxation in VASP, 5 runs (100 atoms): 427 to 947 s each on 16 vCPUs (AMD EPYC).", "r²SCAN response to a field in VASP, 2 runs (100 atoms): 2,420 to 4,039 s each on 16 vCPUs (AMD EPYC, Intel Xeon).", "r²SCAN+rVV10 force constants in VASP, 2 runs (100 atoms): 514 to 825 s each on 16 vCPUs (AMD EPYC).", "r²SCAN+rVV10 elastic constants in VASP, 5 runs (100 atoms): 837 to 1,385 s each on 16 vCPUs (AMD EPYC, Intel Xeon).", "HSE06 levels in VASP, 3 runs (100 atoms): 156 to 191 s each on 16 vCPUs (AMD EPYC, Intel Xeon).", "r²SCAN optical spectrum in VASP, 3 runs (100 atoms): 464 to 550 s each on 16 vCPUs (AMD EPYC, Intel Xeon).", "r²SCAN response to a field in VASP, with no result: 56 s on 16 vCPUs (Intel Xeon)."]}